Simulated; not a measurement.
{"formula": "BeAlSiO4(OH)", "space_group": "P2_1/c", "property": "relaxed structure and ground state", "method": {"name": "r²SCAN", "program": "VASP 6.6.1", "in_general": "The crystal is relaxed with density functional theory in VASP, a plane-wave PAW code, using r²SCAN, a meta-GGA functional, with spin. DFT starts from a learned potential's guess (PET-MAD or PET-OMat) where that lies near the starting structure, and from the starting structure too where the guess goes far. A few collinear magnetic orders are tried wherever a moment survives, and the relaxation keeps the starting symmetry unless such an order lowers it. All this is at 0 K, for perfectly ordered crystals, without zero-point energy, spin–orbit coupling, a Hubbard U or long-range dispersion forces. VASP gives the energies, forces and stresses, and our own optimiser moves the atoms and the cell, with the stress corrected for the finite cutoff."}, "structure": {"cell": {"a": 4.629, "b": 14.327, "c": 4.78, "beta": 100.27}, "sites": [["Be", "4e", 0.0433, 0.1988, 0.3266], ["Al", "4e", 0.4574, 0.5549, 0.2486], ["H", "4e", 0.5129, 0.2043, 0.4778], ["Si", "4e", 0.0364, 0.6002, 0.6769], ["O", "4e", 0.0266, 0.7001, 0.8431], ["O", "4e", 0.1519, 0.6228, 0.3788], ["O", "4e", 0.2632, 0.5322, 0.8815], ["O", "4e", 0.2893, 0.0532, 0.8992], ["O", "4e", 0.3793, 0.168, 0.3418]], "relaxed_in": "r²SCAN", "starting_structure": "a measured one from the Crystallography Open Database", "before_relaxation": {"space_group": "P2_1/c", "cell": {"a": 4.634, "b": 14.322, "c": 4.78, "beta": 100.31}, "sites": [["Be", "4e", 0.0429, 0.1994, 0.3259], ["Al", "4e", 0.4571, 0.5553, 0.2488], ["H", "4e", 0.489, 0.198, 0.437], ["Si", "4e", 0.0364, 0.6003, 0.6775], ["O", "4e", 0.0248, 0.6998, 0.8431], ["O", "4e", 0.1521, 0.623, 0.38], ["O", "4e", 0.263, 0.5324, 0.8818], ["O", "4e", 0.2887, 0.0531, 0.8994], ["O", "4e", 0.3794, 0.168, 0.3404]]}}, "values": {"volume_Å3_per_atom": 8.66, "density_g_per_cm3": 3.09, "formation_energy_eV_per_atom": -2.791, "cohesive_energy_eV_per_atom": 5.95, "band_gap_eV": 6.36, "least_direct_gap_eV": 6.49, "magnetic_order": "none"}, "measured": ["Measured at an unlisted temperature: a = 4.634 Å, b = 14.322 Å, c = 4.780 Å and β = 100.31° (Hazen et al., American Mineralogist 71, 977, 1986; COD 9001014). The relaxed volume is 0.1% smaller. In the measured cell, the relaxed fractional coordinates put every atom but H within 0.01 Å of its measured place, and every H within 0.23 Å. A measured place of H is often rough, above all where it was found with X-rays, which hardly see H and put it too near the atom that it is bonded to."], "notes_on_the_results": {"notes": ["Relaxed BeAlSiO₄(OH): space group P2_1/c, 36 atoms in the primitive cell, 8.66 Å³ per atom, 3.09 g/cm³", "Neighbours: Be has 4 O at 1.61 to 1.67 Å [BeO₄ tetrahedron, angles 104 to 113°]. Al has 6 O at 1.85 to 1.98 Å [AlO₆ octahedron, angles 80 to 99°]. H has 1 O at 0.97 Å, and faces 1 O at 2.15 Å (O–H···O 136°). Si has 4 O (2 at 1.63 and 2 at 1.64 Å) [SiO₄ tetrahedron]. O1 has 1 Si at 1.64 Å and 2 Be at 1.66 and 1.67 Å. O2 has 1 Be at 1.63 Å, 1 Si at 1.64 Å and 1 Al at 1.91 Å. O3 and O4 have 1 Si at 1.63 Å and 2 Al at 1.85 to 1.98 Å. O5 has 1 H at 0.97 Å, 1 Be at 1.61 Å and 1 Al at 1.87 Å. The shortest Be–Si distance is 2.76 Å, Be–Be 2.80 Å, Al–Al 2.84 Å, Be–Al 3.08 Å, Al–Si 3.13 Å and Si–Si 3.32 Å.", "DFT ends in this structure both from the starting structure and from a learned potential's guess.", "Formation energy: −2.791 eV per atom, from hcp Be (space group P6_3/mmc), fcc Al (space group Fm-3m), H₂ molecules, Si (space group Fd-3m) and O₂ molecules.", "Magnetism: no moments survive from a start with parallel spins.", "Band gap (r²SCAN): 6.36 eV, indirect, from the zone-boundary point k = (0, 0, 0.5) to Γ. The least direct gap is 6.49 eV, at Γ. Here k is in the reciprocal axes of the conventional cell."]}, "run_times": {"this_calculation": ["The learned potential PET-MAD, first guess at the structure, which DFT may not use (36 atoms): 20 s on 4 vCPUs (AMD EPYC).", "VASP, r²SCAN single point, 2 runs (36 atoms, 16 k-points, spin-polarised, light settings): 3.6 to 3.8 min each on 4 vCPUs (AMD EPYC).", "VASP, r²SCAN single point (36 atoms, 80 k-points): 4.9 min on 16 vCPUs (AMD EPYC).", "The learned potential PET-OMat, finite-difference Hessian to precondition DFT's relaxation, 2 runs (36 atoms): 15 s each on 4 vCPUs (AMD EPYC).", "VASP, r²SCAN relaxation, 2 runs (36 atoms): 8.0 min (16 k-points, 5 steps) and 18 min (12 k-points, 11 steps) on 16 vCPUs (AMD EPYC).", "VASP, r²SCAN single point with band energies (36 atoms, 30 k-points, bands at 102 k-points): 7.2 min on 16 vCPUs (AMD EPYC).", "Together these used 11 vCPU-hours."]}}